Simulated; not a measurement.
{"subject": "Segregation of Cl in place of Al to the metastable form of the coincidence interface of RuAl(110) with O-terminated α-quartz SiO2(0001)", "series": ["Guests in place of Al at the metastable form of the coincidence interface of RuAl(110) with O-terminated α-quartz SiO2(0001), in which the guest changes", "Cl in place of Al at the interfaces of RuAl (CsCl type), in which the other material or the faces that meet changes"], "method": "Plane-wave PAW r²SCAN, at a cutoff of 540 eV, with no spin–orbit coupling, zero-point energy or entropy. The periodic cell has 234 sites and one guest for every 1.26 nm² of the interface, 8.4 Å from its images. Its size is fixed, and its second interface, whose atoms are held, is 13.8 Å away across the RuAl. The learned potential PET-MAD proposed forms at the interface from 85 starts. r²SCAN relaxed 3 of those forms, mostly the likeliest to be lowest. The perfect crystal, in a cell of 128 sites, was searched likewise. Throughout, the perfect crystal included, the guest replaces one Al atom. It may prefer another sort of site, which isn't compared here. A guest beside a vacancy wasn't tried, and a large one may lie lower there. Nor was it tried on the sites of the SiO2 or inside that, where it may lie lower. Relaxations ran to 0.015 eV/Å, looser than the program's default, on 3 k-points with a Gaussian smearing of 0.25 eV. Each energy is a single point on 19 k-points, at a smearing of 0.15 eV, with a search for lower electronic states, extrapolated to no smearing. In those the program solves a few k-points and interpolates to the rest, which isn't its default, and the search's trials take a coarser mesh. The other cells' meshes are about as dense. The other methods are such single points on r²SCAN's lowest structures, scaled to their own volume of RuAl: PBEsol (510 eV, lengths × 0.9975) and RPBE (510 eV, lengths × 1.0131). Neighbours are an element's atoms up to 1.25 times as far as its nearest. A segregation energy is a form's energy less that of the guest's lowest form in the perfect crystal, so a negative one means that the interface binds it. Whether the guest would dissolve or precipitate isn't tested.", "known_errors": "In our tests on 6 cases at interfaces, twice the area moved the lowest segregation energy by 0.04 eV on average (8% of the mean size, and at most 0.11 eV), and the change in the work of separation by 0.07 eV on average (8% of the mean size, and at most 0.18 eV). Harder searches on other potentials found a form over 0.05 eV lower, in the bulk or at the interface, in none of 20 random cases, and on the faces in 4 of 20. None of those tests had a compound wire or SiO2. ", "lab_check": "Too few measurements could be compared to pass or fail our segregation energies at interfaces. Against the only one, a loosely measured enthalpy at Al's interface with Al₂O₃, r²SCAN bound the guest too weakly, by 57% of the measured size.", "clean_interface": {"method": "r²SCAN", "surface_cells_of_wire_and_partner": [10, 6], "angle_between_their_shortest_lattice_vectors_deg": 0.0, "wire_strain_percent": 0, "partner_principal_strains_percent": [1.1, -1.0], "wire_thickness_A": 13.8, "partner_thickness_A": 10.8, "wire_atoms_in_a_full_layer": 20, "wire_atoms_added_at_the_interface": 12, "wires_outer_layers": [{"atoms": 12, "spacing_from_the_partners_first_layer_A": 1.1}], "pairs_across_the_interface": {"Al-O": {"shortest_A": 1.73, "within_2.24_A": {"pairs_per_nm2": 11.9, "mean_A": 1.87}}, "Al-Si": {"shortest_A": 2.62, "within_2.78_A": {"pairs_per_nm2": 0.8, "mean_A": 2.62}}, "Ru-O": {"shortest_A": 2.02, "within_2.54_A": {"pairs_per_nm2": 5.6, "mean_A": 2.19}}, "Ru-Si": {"shortest_A": 2.67, "within_3.08_A": {"pairs_per_nm2": 1.6, "mean_A": 2.83}}}, "work_of_separation_J_m2": 5.75, "parted_face": "The faces keep the interface's own arrangement or number of atoms, so they aren't both perfect.", "work_of_adhesion_against_a_perfect_face_J_m2": 5.1, "work_of_parting_one_layer_within_the_wire_J_m2": 2.83, "bonds_that_the_partners_bare_face_formed_A": {"O-O": [1.45, 1.61, 1.61, 1.62, 1.62]}, "partner": "Every layer of it has distorted, by 0.16 to 1.11 Å.", "doubts": ["Some of these results are doubtful; see the notes after them."], "found_by": "learned potentials' searches over translations and the number of the wire's formula units, with the lowest forms relaxed in r²SCAN. The orientation and termination were chosen, and the interface was kept sharp.", "antisites": "The clean interface already has Ru on sites of the crystal's Al (0.5 to 2.6 Å from the plane). Sites here are named by their atoms in the clean cell. So a guest or vacancy in such an atom's place is really on the other sublattice, and its binding includes that antisite's removal, while the other element in its place restores the crystal's order.", "notes_on_the_results": {"doubts": ["It has an electronic state 0.21 eV a cell below the one in which it was relaxed."]}}, "doubts": ["Some of these results are doubtful; see the notes after them."], "in_the_perfect_crystal": [{"form": "in place of Al", "r²SCAN": {"site_without_the_guest": {"neighbours": "8 Ru at a mean 2.58 Å and 6 Al at a mean 2.98 Å", "Voronoi_volume_A3": 13.3}, "guest_to_neighbours_A": {"Ru": [2.41, 2.42, 2.42, 2.42, 2.59, 2.59, 2.59, 2.6], "Al": [3.1, 3.1, 3.1, 3.11, 3.11, 3.11]}, "guest_Voronoi_volume_A3": 12.6, "largest_move_of_the_host_A": 0.17, "guest_Bader_charge_e": -0.54}}], "at_the_interface": [{"form": "in place of Al, 0.6 Å from the plane", "such_places_per_nm2": 0.79, "r²SCAN": {"site_without_the_guest": {"neighbours": "2 O at a mean 1.88 Å and 2 Ru at a mean 2.67 Å", "Voronoi_volume_A3": 15.5}, "guest_off_that_site_A": 1.35, "guest_to_neighbours_A": {"Ru": [2.38, 2.38], "Al": [2.92, 2.93, 2.97, 3.2], "O": [3.05, 3.06, 3.1, 3.21, 3.24, 3.3, 3.55, 3.57], "Si": [3.25, 3.41, 3.94]}, "guest_Voronoi_volume_A3": 19.1, "largest_move_of_the_host_A": 0.56, "guest_Bader_charge_e": -0.55, "segregation_energy_eV": -4.3}}, {"form": "off its site, 0.7 Å from the plane, with one Al site left empty 3.0 Å away", "such_places_per_nm2": 0.79, "r²SCAN": {"site_without_the_guest": {"neighbours": "2 O at a mean 1.92 Å and 4 Ru at a mean 2.85 Å", "Voronoi_volume_A3": 14.7}, "guest_off_that_site_A": 2.98, "guest_to_neighbours_A": {"Al": [2.38, 2.55], "Ru": [2.46, 2.52], "O": [2.9, 3.12, 3.19, 3.26, 3.27, 3.35, 3.39], "Si": [3.17, 3.7]}, "guest_Voronoi_volume_A3": 18.1, "largest_move_of_the_host_A": 0.64, "guest_Bader_charge_e": -0.74, "segregation_energy_eV": -3.46}}, {"form": "in place of Al, 3.0 Å from the plane (the tightest site)", "such_places_per_nm2": 0.79, "r²SCAN": {"site_without_the_guest": {"neighbours": "8 Ru at a mean 2.52 Å and 4 Al at a mean 2.95 Å", "Voronoi_volume_A3": 12.6}, "guest_off_that_site_A": 0.42, "guest_to_neighbours_A": {"Ru": [2.2, 2.24, 2.25, 2.31, 2.34], "Al": [2.64, 3.14, 3.16]}, "guest_Voronoi_volume_A3": 12.1, "largest_move_of_the_host_A": 0.36, "guest_Bader_charge_e": -0.63, "segregation_energy_eV": -0.66}}], "lowest_form": {"segregation_energy_eV": {"r²SCAN": -4.3, "PBEsol": -3.66, "RPBE": -4.28}, "agreement": "The methods agree on the sign. In r²SCAN, PBEsol and RPBE the interface binds the guest. They span 0.64 eV, or 15% of the largest."}, "cohesion": {"method": "The cell is parted between its two materials by 13 Å of vacuum, with a dipole correction, and relaxed. The change in the work of separation is the guest's energy on the faces less that in its lowest form at the interface (Rice and Wang's measure), so a positive one strengthens it and a negative one embrittles it. This is ideal brittle parting, with no plasticity, and it matters only as far as the guest gathers there. r²SCAN relaxed 5 of the potential's forms on the faces. The two materials stay joined at the cell's second interface.", "lab_check": "This sort missed its lab check, of the sign of a guest's effect on adhesion. With the guest in the lowest form that counted on either face, r²SCAN (in some cases r²SCAN+rVV10) had the right sign in 12 of 13 cases where it lowers a measured adhesion, and in 6 of 11 where it raises one (3 of 11 before we found values on oxides' faces unsound, and stopped counting them). With the guest kept on the wire's face those were 9 of 13 and 9 of 11. Most of the measurements are loose, and a bare face can be far more reactive than a real one.", "doubts": ["The bare oxygen-rich face is far more reactive than a real one, and the lowest way of pairing its oxygens wasn't searched for.", "Some of these results are doubtful; see the notes after them."], "with_the_guest_on_the_face_of_the_wire": {"form": "in place of Al, 0.7 Å beyond the outermost plane of the face of RuAl", "r²SCAN": {"site_without_the_guest": {"neighbours": "2 Ru at a mean 2.38 Å and 3 Al at a mean 2.93 Å"}, "guest_off_that_site_A": 1.48, "guest_to_neighbours_A": {"Al": [2.2], "Ru": [2.63]}, "largest_move_of_the_host_A": 0.19, "guest_Bader_charge_e": -0.8, "change_in_work_function_eV": 0.06, "segregation_energy_eV": -5.85}, "change_in_work_of_separation_eV_per_guest": {"r²SCAN": -1.55, "PBEsol": -1.53, "RPBE": -1.54}, "at_this_coverage": {"r²SCAN": {"J_m2": -0.2, "percent_of_the_clean_work": -3.4}}, "agreement": "The methods agree on the sign. In r²SCAN, PBEsol and RPBE it lowers the work of this parting, which may not be the easiest. They span 0.02 eV, or 1% of the largest."}, "with_the_guest_on_the_face_of_the_other_material": "No value is given. That parting may be the easier one.", "notes_on_the_results": {"doubts": ["In r²SCAN, PBEsol and RPBE, on the faces, the cell without the guest is magnetic, and the guest can change its moments.", "The clean RuAl parts more easily within itself, so this isn't where the joint would break, and its own atoms may also gain by staying on the other face.", "So its faces are metastable, and the value of a guest that disturbs them is unsure by up to about 2.1 eV."]}}, "structure": {"about": "The lowest form at the interface, relaxed in r²SCAN, in Å, from the guest outwards. The interface is normal to z.", "cell": [[0.0, 8.436, 0.0], [-14.914, 0.0, 0.0], [-0.378, -0.368, 24.604]], "atoms": "Cl 0.00 0.00 0.00; Ru -1.38 0.23 -1.92; Ru 1.45 0.17 -1.88; Al 0.03 -2.03 -2.10; Al -2.92 0.15 0.14; Al 2.95 -0.25 0.24; O 0.47 -0.92 2.87; O 2.51 0.79 1.57; O -0.49 2.89 1.02; Al 0.05 2.42 -2.10; O 0.11 -2.94 1.28; O -2.63 1.36 1.32; Si 1.18 -2.15 2.12; O 2.49 -1.88 1.08; Si -1.53 2.25 2.06; O -3.10 -1.33 1.11; O -0.74 1.40 3.20; Si -0.11 0.13 3.94; Al -2.91 -1.83 -2.09; Al 0.05 0.23 -4.12; Al 3.01 -1.88 -2.12; Al -0.01 -4.18 0.08; Al 2.97 2.25 -1.96; Al -3.00 2.28 -1.99; Si 3.02 2.06 2.38; Ru 1.63 -4.02 -1.88; Ru -1.57 -4.01 -2.00; Ru -1.43 -1.88 -4.15; Ru 1.53 -1.88 -4.14; O 2.01 2.76 3.43; Ru -4.46 0.20 -1.89; O 1.88 -3.04 3.28; O 3.34 3.27 1.32; Ru 4.48 0.22 -1.84; Al 3.36 -3.53 0.51; Ru -1.47 2.32 -4.11; Ru 1.55 2.31 -4.10; Si -3.90 -2.02 2.34; O -2.37 3.41 2.84; Al -2.92 0.23 -4.10; O 1.12 0.57 4.89; Al 3.03 0.22 -4.11; O -1.23 -0.52 4.93; Ru 4.75 2.28 0.03; O -2.98 -2.58 3.53; Ru -4.99 -1.78 -0.11; O 4.30 1.54 3.29; O 4.58 -1.12 3.15; Al 0.05 -4.01 -4.09; O -4.95 -0.96 2.99; O -4.71 -3.24 1.62; O 4.87 -3.16 1.47; Al -5.96 1.00 -0.02; Ru 6.05 0.29 0.13; O -5.38 2.59 1.15; O -3.72 0.37 4.90; Ru -4.33 -3.95 -2.01; Si 4.65 0.18 4.11; Al -4.76 4.00 0.31; Si -2.54 -4.04 4.09; O -1.14 -3.84 4.86; Ru 4.43 -4.05 -1.93; Ru -4.38 -1.87 -4.21; Si 2.16 0.04 5.98; Si -2.54 -0.23 5.82; Ru 4.52 -1.90 -4.11; Ru -1.43 0.23 -6.24; Si 2.26 -4.28 4.21; Ru 1.55 0.23 -6.23; O 3.62 -0.11 5.32; Ru -4.41 2.33 -4.10; Si 5.63 -2.11 2.42; Al 5.87 -1.90 -2.00; Al -2.91 -3.99 -4.22; Ru 4.53 2.34 -4.03; Al 0.06 -1.88 -6.24; Al 3.01 -4.00 -4.18; Al -5.89 -1.87 -2.32; Si -5.13 0.13 4.17; Al 0.04 2.33 -6.19; Ru -5.92 2.46 -2.04; O 6.55 -1.19 1.45; O -5.65 1.54 3.57; Al 6.17 2.31 -1.99; O 1.65 -1.37 6.60; O 1.37 4.12 5.55; Al -2.90 -1.87 -6.27; O -0.56 2.73 6.60; Si -6.45 2.13 2.31; Al 3.04 -1.88 -6.24; Al -5.90 0.21 -4.15; O 3.80 -4.10 4.64; Al 5.99 0.23 -4.12; Al 3.06 2.34 -6.19; Al -2.91 2.34 -6.26; Ru 6.07 -4.07 -0.11; O -7.12 0.99 1.38; O -3.02 -1.62 6.50; O -3.67 3.84 5.11; Si -0.15 -4.26 6.04; O -2.28 0.82 7.03; Ru -7.29 -1.89 -0.11; Ru -1.42 -3.99 -6.25; Ru 1.54 -4.00 -6.24; O 2.23 1.10 7.19; Ru -4.41 0.25 -6.23; Ru 4.53 0.22 -6.22; Ru 7.47 0.18 -2.00; O 6.16 0.31 4.67; O -0.20 -3.17 7.24; O 6.61 -2.81 3.50; Si 0.78 -2.02 7.79; Si -1.53 2.06 7.70; O -6.24 -0.40 5.21; Al -5.87 -3.98 -4.22; Al 6.01 -4.00 -4.14; Al 0.06 0.23 -8.36; O 4.27 2.70 6.67; O -0.17 -0.93 8.50; Si 4.80 4.00 5.86; Ru -7.35 -3.95 -1.98; O -7.48 3.26 2.82; Ru -4.40 -3.99 -6.29; Ru -1.44 -1.87 -8.35; Ru 1.56 -1.87 -8.34; Ru 4.53 -3.99 -6.25; Si -5.10 4.03 5.83; Si 3.26 2.17 7.81; Ru 1.55 2.34 -8.28; Ru 7.46 -1.89 -4.15; O -6.21 -3.94 4.74; Ru -7.38 2.32 -4.10; Ru -1.42 2.34 -8.34; Al -5.93 -1.87 -6.27; Al -2.94 0.25 -8.35; Al 6.02 -1.88 -6.25; Al 3.08 0.23 -8.33; Al -5.89 2.34 -6.22; Si -4.03 -2.18 7.63; O 6.26 3.68 5.22; Al 5.99 2.34 -6.22; O -5.53 2.64 6.55; O 4.84 -3.19 6.89; O -0.64 1.58 8.97; O -5.02 -3.26 6.96; O -2.55 3.16 8.28; Al 0.06 -3.98 -8.36; Si 7.22 -0.12 5.83; Si 7.25 -4.17 4.08; O 2.39 3.37 8.44; O 1.76 -2.59 8.93; O 6.79 -1.49 6.56; O 4.88 -0.90 8.24; Ru -4.40 -1.87 -8.36; O -4.90 -0.98 8.25; Si -0.32 0.17 9.65; Ru 4.56 -1.87 -8.36; Al -2.89 -3.99 -8.40; Al 3.04 -3.97 -8.36; Ru -4.43 2.36 -8.36; Ru 7.51 0.25 -6.23; Ru 4.54 2.35 -8.32; Si 5.76 -2.10 7.64; O -3.22 -2.84 8.85; O 4.09 1.48 9.01; O 7.27 1.10 6.89; Al -5.88 0.22 -8.37; Al 6.01 0.25 -8.36; Si -6.61 2.09 7.63; Al 0.01 -1.82 -10.38; Ru 7.51 -4.00 -6.24; Ru -1.47 0.27 -10.47; Ru 1.62 0.21 -10.45; Si 4.64 0.05 9.52; Si 2.26 -3.97 9.59; Al 0.12 2.33 -10.36; O 0.97 0.23 10.66; O -5.94 1.29 8.85; Si -2.72 -4.23 9.50; Si -5.24 -0.01 9.49; O -1.47 -0.22 10.76; Al -5.93 -3.96 -8.37; Al -2.89 -1.87 -10.46; Al 2.96 2.40 -10.33; Al 3.12 -1.87 -10.40; Al 6.05 -3.99 -8.37; O 3.54 -0.68 10.48; Al -2.98 2.37 -10.41; O -3.97 0.54 10.34; O -1.38 -3.87 10.35; Ru 1.52 -3.92 -10.51; O 6.54 -2.79 8.87; Ru -1.37 -4.02 -10.55; Ru 7.50 -1.86 -8.36; Ru -4.37 0.23 -10.55; Ru 7.55 2.33 -8.32; Ru 4.53 0.33 -10.60; O 1.21 4.00 10.78; O -7.38 3.35 8.25; O 3.56 -3.82 10.52; O -3.78 3.62 10.57; O 5.94 0.34 10.45; Ru -4.43 -3.96 -10.48; Al 2.50 -0.13 11.84; Ru 4.56 -4.00 -10.48; Al -5.92 -1.86 -10.41; Al -3.19 -0.21 11.83; Al 6.04 -1.87 -10.51; Al -0.26 -0.16 12.26; Al 6.14 2.38 -10.35; Al -5.90 2.35 -10.50; O -6.14 -0.78 10.63; Ru 1.18 2.00 12.16; Ru -1.72 -2.25 12.06; Al -0.38 4.03 11.79; Ru 1.16 -2.34 12.25; Ru -1.77 1.96 12.25; Si 7.14 -4.15 9.50; O 6.10 3.51 10.48; Ru 4.04 -2.21 12.03; Ru 7.52 0.24 -10.48; O -6.56 -3.72 10.52; Ru -4.57 1.98 11.96; Al 2.76 3.97 12.13; Ru -4.86 -2.14 12.12; Ru 4.55 2.22 -12.27; Al -3.36 -4.18 12.21; Al 5.80 -0.40 12.09; Ru 7.54 -3.97 -10.52; Al -6.33 0.17 12.16; Ru 6.85 2.00 11.95; Al 5.64 -4.16 12.08; Al -6.26 3.84 12.09; Ru -7.51 -2.28 12.00"}, "notes_on_the_results": {"doubts": ["The clean interface is only metastable. ", "In r²SCAN, at the interface, the final single point has forces of up to 0.41 eV/Å, so the form may lie somewhat lower.", "In r²SCAN and RPBE, at the interface, the cell without the guest is magnetic, which may be an artefact."]}, "run_times": ["relaxations with the learned potential PET-MAD, which propose the guest's sites, 3 runs (128 to 234 atoms): 73 to 1,821 s each on 16 vCPUs (AMD EPYC).", "r²SCAN relaxation, 2 runs (128 atoms): 159 to 504 s each on 8 vCPUs (AMD EPYC, Intel Xeon).", "r²SCAN single point, with a search for lower electronic states, in the DFT code (128 atoms): 33 s on one H100.", "r²SCAN single point, with a search for lower electronic states, in the DFT code (128 atoms): 482 s on 16 vCPUs (Intel Xeon).", "PBEsol stresses of the perfect crystal, for its lattice, in the DFT code (2 atoms): 5 s on 16 vCPUs (AMD EPYC).", "PBEsol single point, with a search for lower electronic states, in the DFT code (128 atoms): 115 s on 16 vCPUs (AMD EPYC).", "PBEsol single point, with a search for lower electronic states, in the DFT code, 7 runs (128 to 234 atoms): 25 to 190 s each on one H200.", "RPBE stresses of the perfect crystal, for its lattice, in the DFT code (2 atoms): 5 s on 16 vCPUs (AMD EPYC).", "RPBE single point, with a search for lower electronic states, in the DFT code (128 atoms): 267 s on 16 vCPUs (AMD EPYC).", "RPBE single point, with a search for lower electronic states, in the DFT code, 7 runs (128 to 234 atoms): 24 to 170 s each on one H200.", "r²SCAN relaxation, 6 runs (234 atoms): 336 to 617 s each on 16 vCPUs (AMD EPYC, Intel Xeon).", "r²SCAN single point, with a search for lower electronic states, in the DFT code, 5 runs (234 atoms): 211 to 340 s each on one H200.", "r²SCAN single point, with a search for lower electronic states, in the DFT code, 3 runs (234 atoms): 1,198 to 2,318 s each on 32 vCPUs (AMD EPYC, Intel Xeon).", "r²SCAN relaxation, 7 runs (234 atoms): 54 to 144 s each on one H200."]}